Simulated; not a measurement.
{"material": "bilayer TiNbTe₄", "family": "van der Waals bilayers", "design": {"layer": "TiNbTe4"}, "joint": "bilayer TiNbTe₄", "method": "Two layers in vacuum, at 0 K, with their atoms and lattice relaxed in r²SCAN+rVV10 (PAW, 500 eV, and 700 eV for the lattice). They are also pressed up to 1.2 Å closer and relaxed again, and the lower minimum is kept. Stiffnesses are those between the layers' centres of mass, with each plane of atoms free to move as a whole, and that for shear is the mean of two directions. The parted layers keep the joint's lattice. Where a crystal has two unlike gaps that alternate, only one is calculated. Band gaps are found on a k-mesh, where any spin–orbit shift is r²SCAN's, and any shift to HSE06 is interpolated from a mesh that may be coarser. Energies and forces have no spin–orbit coupling or dipole correction. No other stacking, magnetic order or charge-density wave is sought.", "check_against_measurements": {"summary": "Against the shear modes of few-layer graphene, hBN and 18 stacks of chalcogenides, measured by Raman scattering or pump and probe, the mean shear stiffness was 38% off in a change between two of them, and it met the check's bar only without Bi₂Te₃ (Zhao et al., 2014), which had been set aside beforehand. It was too low in every case, and by 26 to 62% in the tellurides, among them MnBi₂Te₄ (Bartram et al., 2022), the only magnet or ternary, and one crystal's softer direction was threefold off (Froehlicher et al., 2017). Against breathing modes the normal stiffness was too low in 17 of 20 crystals, and most of its error is from Bi₂Te₃ and MnBi₂Te₄, whose measurements others contradict. The gap was 0.15 Å wider on average than 26 bulk crystals' (Crystallography Open Database), or 0.08 Å without the four whose outermost atoms are pnictogens. The work of separation missed its bar, and at 0.19 J/m² off in a change did no better than predicting none.", "properties": {"shear stiffness": {"bar": "met", "least_change_taken_as_resolved": "40%"}, "normal stiffness": {"bar": "missed, with an error in a change of 76% on all 20 crystals, against a bar of 28%, and 104% for predicting no change", "least_change_taken_as_resolved": "80%"}, "gap between the layers": {"bar": "missed, with an error in a change of 0.33 Å, against a bar of 0.15, and 0.64 for predicting no change", "least_change_taken_as_resolved": "0.35 Å"}}, "failed": {"work of separation": "an error in a change of 0.19 J/m², against a bar of 0.10 and 0.19 for predicting no change"}}, "start": "The layers began as they lie in a library's structure of the crystal, which a learned potential had relaxed. The library doesn't list that structure as measured. Their gap began at 3.44 Å. Once relaxed, they were pressed 1.2 Å closer and relaxed again, which led to the same energy, within 0.002 J/m².", "spins": "The calculation has no spin polarisation.", "k_mesh": [15, 9], "values": {"normal_stiffness_GPa_per_nm": 55.9, "breathing_mode_per_cm": 26.5, "breathing_mode_share_of_rigid_motion": 1.0, "shear_stiffness_GPa_per_nm": 24.4, "shear_modes_per_cm": [17.3, 17.7], "gap_between_outermost_nuclei_angstrom": 3.243, "nearest_atoms": "Te–Te", "nearest_distance_angstrom": 3.88, "work_of_separation_J_per_m2": 0.367, "rigid_pull_angstrom_and_J_per_m2": [[-0.3615, 0.054], [-0.1815, 0.0115], [-0.0015, 0.0], [0.1785, 0.0081], [0.3585, 0.028], [0.5385, 0.0543], [0.7185, 0.0832], [0.8985, 0.1125], [1.0785, 0.1406]], "one_layer_as_it_lies_in_the_joint": {"method": "r²SCAN+rVV10 without spin–orbit coupling", "band_gap_eV": 0}, "bilayer": {"method": "r²SCAN+rVV10 without spin–orbit coupling", "band_gap_eV": 0}}, "structure_before_relaxing": {"lattice_angstrom": [[3.7222, 0.0, 0.0], [0.0, 6.4766, 0.0], [0.0, 0.0, 25.92]], "symbols": ["Nb", "Te", "Te", "Te", "Ti", "Te", "Nb", "Te", "Te", "Te", "Ti", "Te"], "positions_angstrom": [[0.0, 0.021, 9.442], [0.0, 2.202, 7.669], [0.0, 4.316, 11.215], [1.861, 1.131, 11.24], [1.861, 3.259, 9.442], [1.861, 5.387, 7.644], [1.861, 3.279, 16.478], [1.861, 5.461, 14.705], [1.861, 1.098, 18.251], [0.0, 4.39, 18.276], [0.0, 0.041, 16.478], [0.0, 2.169, 14.68]], "layer": [0, 0, 0, 0, 0, 0, 1, 1, 1, 1, 1, 1]}, "structure": {"lattice_angstrom": [[3.7283, 0.0, 0.0], [0.0, 6.4573, 0.0], [0.0, 0.0, 25.92]], "symbols": ["Nb", "Te", "Te", "Te", "Ti", "Te", "Nb", "Te", "Te", "Te", "Ti", "Te"], "positions_angstrom": [[0.0, 0.03, 9.577], [0.0, 2.209, 7.812], [0.0, 4.31, 11.319], [1.864, 1.137, 11.339], [1.864, 3.26, 9.571], [1.864, 5.385, 7.789], [1.864, 3.26, 16.345], [1.864, 5.437, 14.602], [1.864, 1.081, 18.109], [0.0, 4.363, 18.132], [0.0, 0.03, 16.35], [0.0, 2.153, 14.582]], "layer": [0, 0, 0, 0, 0, 0, 1, 1, 1, 1, 1, 1]}, "run_times": ["r²SCAN+rVV10 relaxation of the lattice in the DFT code, 2 runs (12 atoms): 105 to 166 s each on 16 vCPUs (AMD EPYC).", "r²SCAN+rVV10 relaxation (12 atoms): 15 s on 16 vCPUs (AMD EPYC).", "r²SCAN+rVV10 relaxation, 2 runs (6 atoms): 134 to 141 s each on 4 vCPUs (AMD EPYC).", "r²SCAN+rVV10 single points, 6 runs (12 atoms): 107 to 823 s each on 16 vCPUs (AMD EPYC, Intel Xeon).", "r²SCAN+rVV10 band edges, 2 runs (6 to 12 atoms): 13 to 30 s each on 16 vCPUs (AMD EPYC)."]}